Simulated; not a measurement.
{"formula": "Ni3Se4", "space_group": "P-1", "property": "plasma frequency and Fermi velocity", "method": {"name": "r²SCAN", "program": "The DFT code and BoltzTraP2 26.3.1", "known_error": "In our tests on 28 metals, its plasma frequencies missed the measured ones by 13% in the median and were mostly too high, most of all in the magnets Fe and FeSn, at 1.7 and 2.6 times the measured."}, "notes": ["BoltzTraP2 interpolated the bands from 1262 irreducible k-points. The sums over the Fermi surface are at 300 K, without spin–orbit coupling. The plasma frequency is Drude's, unscreened. All electrons are taken to have one mean free path λ, which isn't calculated. Correlations that make electrons heavier are left out.", "These are the figures of the magnetic order that is given, and can change much with that order.", "The remaining notes are on the crystal's structure and ground state.", "Without a U, r²SCAN can turn an insulating sulfide or selenide with moments into a metal, as r²SCAN did GaV₄S₈ in our tests, though most such metals had no gap in HSE06 either.", "r²SCAN can give a metal moments that are too large, or that the real one lacks, and can choose the wrong order."], "structure": {"cell": {"a": 3.741, "b": 6.147, "c": 6.116, "alpha": 63.39, "beta": 77.04, "gamma": 86.34}, "sites": [["Ni", "1a", 0, 0, 0], ["Ni", "2i", 0.3285, 0.2934, 0.4607], ["Se", "2i", 0.1136, 0.4561, 0.7466], ["Se", "2i", 0.4098, 0.0433, 0.2473]], "relaxed_in": "r²SCAN", "starting_structure": "a calculated one from the Alexandria database"}, "values": {"plasma_frequency_eV": 2.26, "rms_fermi_velocity_1e5_m_per_s": 3.03, "resistivity_times_mean_free_path_1e-16_ohm_m2": 32.4, "lowest_plasma_frequency_eV": 1.29, "highest_plasma_frequency_eV": 3.05, "resistivity_times_mean_free_path_along_best_axis_1e-16_ohm_m2": 19.8, "resistivity_times_mean_free_path_along_worst_axis_1e-16_ohm_m2": 75.7}, "ground_state": {"method": "r²SCAN", "program": "dft", "energy_above_hull_meV_per_atom": 47, "magnetic_order": "antiferromagnetic"}, "notes_on_the_results": {"notes": ["The plasma frequency is 3.05 eV at 9° from [1−1−1], 2.07 at 16° from [1−11] and 1.29 at 31° from [11−1], with a root mean square of 2.26. On their own k-mesh, these sums have 0.37 states per eV and atom at the Fermi level.", "The resistivity times λ is 19.8 × 10⁻¹⁶ Ω m² at 9° from [1−1−1], 34.4 at 17° from [1−11] and 75.7 at 30° from the normal to the bc plane, with a harmonic mean of 32.4.", "The remaining notes are on the crystal's structure and ground state.", "The crystal lies 47 meV per atom above another structure of this formula, one from the Materials Project in space group Fd-3m."]}, "run_times": {"this_property": ["r²SCAN single point with band energies, 7 runs (14 atoms, 432 k-points, spin-polarised): from 2.0 min (bands at 420 k-points) to 3.1 min (bands at 452 k-points) on 16 vCPUs (Intel Xeon), summing to 18 min.", "BoltzTraP2, band interpolation and Boltzmann transport, 3 runs (14 atoms, 12 bands): from 4 s (170 irreducible k-points) to 11 s (1,262 irreducible k-points) on 4 vCPUs (AMD EPYC), summing to 20 s.", "Together these used 4.7 vCPU-hours."]}}